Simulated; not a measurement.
{"formula": "Cu6Au3Zn", "space_group": "P2_1/m", "property": "electric field gradients and quadrupole couplings", "method": {"name": "r²SCAN", "program": "dft", "known_error": "In our tests on 74 crystals, 83 quadrupole couplings of various elements lay typically 10% from the measured ones, and within 25% four times in five, though small ones can be far off."}, "notes": ["Spin–orbit coupling is left out, which can move the gradients at and beside Au. In our tests it moved some heavy elements' by next to nothing, and Bi's in Bi₂Se₃ by over half."], "caution": "Some of these results are doubtful; see the notes after them.", "structure": {"cell": {"a": 7.13, "b": 4.357, "c": 9.496, "beta": 113.24}, "sites": [["Cu", "2e", 0.0517, 0.25, 0.3648], ["Cu", "2e", 0.1647, 0.25, 0.6726], ["Cu", "2e", 0.2488, 0.25, 0.961], ["Cu", "2e", 0.4607, 0.25, 0.573], ["Cu", "2e", 0.6797, 0.25, 0.1775], ["Cu", "2e", 0.8832, 0.25, 0.7772], ["Au", "2e", 0.3505, 0.25, 0.2726], ["Au", "2e", 0.5582, 0.25, 0.8785], ["Au", "2e", 0.7721, 0.25, 0.4775], ["Zn", "2e", 0.9608, 0.25, 0.0705]], "relaxed_in": "r²SCAN", "starting_structure": "a calculated one from the Alexandria database"}, "values": {"sites": null}, "ground_state": {"method": "r²SCAN", "program": "dft", "energy_above_hull_meV_per_atom": 24, "magnetic_order": "none"}, "notes_on_the_results": {"notes": ["The gradients are for atoms at rest. Vzz is the tensor's principal value of largest size, in 10²¹ V/m², and η its asymmetry. C_Q is the size of eQVzz/h, for ¹⁹⁷Au, which has spin 3/2 and Q = +547 mb (Stone, IAEA, INDC(NDS)-0833, 2021). A site's number counts its element's sites in the structure's order. None is given as a value, since a gradient at Au didn't settle.", "The gradient at Au1 didn't settle, since its Vzz of about +1.92 changes by 0.49 on a coarser mesh of k-points.", "At Au2, Vzz = −2.16 at 19° to its shortest bond (to Cu) and η = 0.05, so ¹⁹⁷Au has C_Q = 28.6 MHz and its NQR line at 14.3 MHz. A coarser mesh of k-points changes it by 22%.", "At Au3, Vzz = −2.54 at 78° to its shortest bond (to Cu) and η = 0.97, so ¹⁹⁷Au has C_Q = 33.6 MHz and its NQR line at 19.2 MHz. A coarser mesh of k-points changes it by 14%.", "By Löwdin's projections, Au2's d orbitals hold 9.76 electrons, and dxy + dx²−y² − (dxz + dyz)/2 − dz² is +0.01, with z along the axis of Vzz; Au3's d orbitals hold 9.76 electrons, and dxy + dx²−y² − (dxz + dyz)/2 − dz² is +0.01, with z along the axis of Vzz. These counts move charge from anions to cations, so they compare only between sites with like neighbours, and to about 0.03 electron. A positive imbalance makes Vzz more positive, but uneven p orbitals, which aren't counted, often outweigh it.", "Vzz at other sites: Cu1 −1.58 (with η = 0.95, so of unsure sign), Cu2 −0.60, Cu3 −0.67 (with η = 0.84, so of unsure sign), Cu4 +0.76, Cu5 +1.37, Cu6 −0.87, Zn −0.63.", "At another element's site that isn't called unsure, a coarser mesh of k-points may change the gradient by up to a quarter, or by 0.04 × 10²¹ V/m² where it is small."]}, "run_times": {"this_property": ["r²SCAN single point with electric field gradients, 2 runs (20 atoms, 800 eV cutoff): 2.7 min (324 k-points) and 4.8 min (700 k-points) on 16 vCPUs (Intel Xeon).", "r²SCAN single point (20 atoms, 324 k-points): 92 s on 16 vCPUs (Intel Xeon).", "Together these used 2.4 vCPU-hours."]}}